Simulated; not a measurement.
{"formula": "Th9PuO20", "space_group": "P-1", "property": "relaxed structure and formation energy", "method": {"name": "r²SCAN+U (U = 1 eV on Pu)", "program": "dft", "known_error": "On 18 oxides and halides of Np and Pu in our tests, each left out of the fit of its elements' energies, it missed measured formation enthalpies by 0.04 eV per atom on average, but, partly against estimated enthalpies, it put some halides 0.05 to 0.27 too low."}, "notes": ["A learned potential took the relaxation's first steps, and DFT finished it. No distortion of lower symmetry was looked for, except any that an order of spins or orbitals brings, so the crystal may be unstable against one.", "The values with spin–orbit coupling rest on a further run, with no atom moved and the spins started along c. All the others leave it out.", "The hull is built from a list of measured and predicted phases of these elements, in the same method. Most of those were relaxed by a learned potential and then loosely by DFT, which in a few left the potential's cell as it was.", "The energies of the metals with a U, and of O₂, F₂ and Cl₂, each have a shift that is fitted to measured formation enthalpies.", "The density takes Pu's mass number as 244.", "A label such as Th1 counts that element's sites, in the structure's order.", "The formation energy is relative to fcc Th, Pu's fitted energy and O₂'s fitted energy.", "Our list of phases has no other structure of this formula, so none was compared.", "The moments on plutonium are the spins alone, without the orbital moment, which opposes the spin and is usually as large or larger. The real moments on plutonium, and their order, may be quite different, or they may vanish.", "Thorium and plutonium have no stable isotopes, so this crystal is radioactive.", "The formation energy isn't corrected for spin–orbit coupling.", "In our tests on NpO₂ and PuO₂, the gap in r²SCAN+U was 0.9 to 1.4 eV too narrow (against the measured gaps in McCleskey et al., J. Appl. Phys. 113, 013515, 2013).", "r²SCAN+U can choose the wrong magnetic order, or give one to a crystal that really has none."], "caution": "Some of these results are doubtful; see the notes after them.", "structure": {"cell": {"a": 6.843, "b": 7.894, "c": 8.826, "alpha": 102.92, "beta": 97.46, "gamma": 106.76}, "sites": [["Th", "1a", 0, 0, 0], ["Th", "2i", 0.1991, 0.4001, 0.3983], ["Th", "2i", 0.1993, 0.8987, 0.3985], ["Th", "2i", 0.399, 0.799, 0.8007], ["Th", "2i", 0.4004, 0.3014, 0.8011], ["Pu", "1c", 0, 0.5, 0], ["O", "2i", 0.0493, 0.2305, 0.8534], ["O", "2i", 0.0497, 0.7209, 0.8525], ["O", "2i", 0.1496, 0.1752, 0.5506], ["O", "2i", 0.1509, 0.6751, 0.5504], ["O", "2i", 0.2447, 0.6221, 0.2451], ["O", "2i", 0.2479, 0.1247, 0.2495], ["O", "2i", 0.3482, 0.575, 0.9505], ["O", "2i", 0.3485, 0.0743, 0.9494], ["O", "2i", 0.451, 0.0258, 0.6504], ["O", "2i", 0.4513, 0.525, 0.6504]], "relaxed_in": "r²SCAN+U (U = 1 eV on Pu)", "before_relaxation": {"source": "a guess, made by putting other elements into another crystal's structure, and relaxing or resizing it with learned potentials", "space_group": "P-1", "cell": {"a": 6.853, "b": 7.914, "c": 8.847, "alpha": 102.92, "beta": 97.42, "gamma": 106.78}, "sites": [["Th", "1a", 0, 0, 0], ["Th", "2i", 0.199, 0.4, 0.398], ["Th", "2i", 0.1991, 0.8984, 0.398], ["Th", "2i", 0.3986, 0.7989, 0.8008], ["Th", "2i", 0.4004, 0.3013, 0.8011], ["Pu", "1c", 0, 0.5, 0], ["O", "2i", 0.0497, 0.229, 0.8526], ["O", "2i", 0.0508, 0.7223, 0.8515], ["O", "2i", 0.1496, 0.1754, 0.5504], ["O", "2i", 0.1508, 0.6749, 0.5501], ["O", "2i", 0.2461, 0.6227, 0.2467], ["O", "2i", 0.2476, 0.1246, 0.2495], ["O", "2i", 0.3465, 0.5743, 0.9509], ["O", "2i", 0.3494, 0.075, 0.95], ["O", "2i", 0.4509, 0.0254, 0.6505], ["O", "2i", 0.4514, 0.5256, 0.6508]]}}, "values": {"formation_energy_eV_per_atom": -4.22, "energy_above_hull_meV_per_atom": 5, "band_gap_eV": 2.16, "density_g_per_cm3": 10.12, "volume_Å3_per_atom": 14.51, "magnetic_order": "ferromagnetic", "kind_of_order_is_decided_in_this_method": false, "net_moment_μB_per_formula_unit": 4.0, "band_gap_with_spin_orbit_eV": 2.15, "dimensions_of_bonding": 3, "is_polar": false, "nearest_neighbours_Å": {"Pu–O": 2.37, "Th–O": 2.41}, "neighbours": {"Th1, Th2, Th3, Th4 and Th5": "8 O at 2.41 to 2.44 Å [ThO₈ cube]", "Pu": "8 O (6 at 2.37 and 2 at 2.41 Å) [PuO₈ cube]", "O1, O2, O5 and O7": "1 Pu at 2.37 to 2.41 Å and 3 Th at 2.41 to 2.44 Å", "O3, O4, O6, O8, O9 and O10": "4 Th at 2.41 to 2.44 Å"}, "shortest_distances_of_other_pairs_Å": {"Th–Th": 3.92, "Th–Pu": 3.93}, "lowest_mixture_of_other_formulas": [{"formula": "ThO2", "space_group": "Fm-3m", "share_of_atoms": 0.9, "formation_energy_eV_per_atom": -4.293, "structure_is_from": "the Materials Project"}, {"formula": "PuO2", "space_group": "Fm-3m", "share_of_atoms": 0.1, "formation_energy_eV_per_atom": -3.613, "structure_is_from": "the Materials Project"}], "energy_above_that_mixture_meV_per_atom": 5}, "notes_on_the_results": {"notes": ["The lowest orders that were compared lie within 1 meV per magnetic atom of each other, so in this method the crystal would order only below about 10 K, if at all, unless other pairs of spins couple more strongly.", "Through their 8 O, Th1 and Th5 each share edges with 10 Th and 2 Pu. Through their 8 O, Th2 to Th4 each share edges with 11 Th and 1 Pu. Through its 8 O, Pu shares edges with 12 Th.", "The relaxed crystal is itself among the listed phases, one built by analogy with a form of CeTh₉O₂₀.", "The magnetic order is undecided, since the lowest states are too close to rank with confidence.", "Occupations of the f shells' natural orbitals, out of 1 for each spin, with U = 1 eV on Pu: Pu, majority 0.99 × 4, 0.20, 0.09 × 2 and minority 0.15, 0.07, 0.06, 0.05, 0.04 × 3. These 5f orbitals are found without spin–orbit coupling, which would mix them, so the real states are combinations of them.", "The electrons with a U may settle in several states, and this is the lowest that a search found in this cell.", "Whether the band gap is direct is left open, since the calculated cell is nearly 10 copies of a smaller one, whose bands it folds together."]}, "run_times": {"relaxation_and_ground_state": ["The learned potential PET-OMat, first guess at the structure, which DFT may not use (30 atoms): 7 s on 4 vCPUs (Intel Xeon).", "r²SCAN+U single point, 21 runs (spin-polarised): from 27 s (30 atoms, 18 k-points, light settings) to 6.9 min (60 atoms, 60 k-points) on 16 vCPUs (Intel Xeon), summing to 35 min.", "r²SCAN+U search for the lowest filling of the orbitals, 2 runs (30 atoms, 8 k-points, spin-polarised, light settings): 38 s to 6.5 min each on 4 vCPUs (Intel Xeon).", "r²SCAN+U relaxation (30 atoms, 36 k-points, spin-polarised, 7 steps): 7.7 min on 16 vCPUs (Intel Xeon).", "r²SCAN+U single point with band energies, 3 runs (30 atoms, spin-polarised): from 50 s (18 k-points, bands at 16 k-points) to 4.2 min (120 k-points, bands at 30 k-points) on 16 vCPUs (Intel Xeon), summing to 8.7 min.", "r²SCAN+U+SOC single point with band energies (30 atoms, 18 k-points, bands at 16 k-points): 9.5 min on 16 vCPUs (Intel Xeon).", "Together these used 17 vCPU-hours."]}}